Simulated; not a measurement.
{"material": "amorphous Ca₀.₈Ge₀.₂O₁.₂ on SiGe", "family": "amorphous insulators on silicon, germanium and other cubic channels", "design": {"channel": "SiGe", "host": "Ca", "guest": "Ge", "share": 0.2, "nitrogen": 0}, "what": "one periodic stack of amorphous Ca₀.₈Ge₀.₂O₁.₂ and SiGe(001), with two interfaces", "formula": "Ca48Ge56O88Si44", "method": "A stack is periodic, with two abrupt interfaces on SiGe(001), and has no native oxide, interlayer, hydrogen or fixed charge. The insulator has just enough extra anions to take the electrons of the faces' cut bonds. The channel is an unstrained, ordered cell of eight atoms, and not a random alloy. The insulator was melted and quenched between the faces by the learned potential PET-MAD, with every mass set to 25 u, under restraints that keep the channel whole, its back bonds free of anions, the anions apart and the film unpolarised. Then r²SCAN relaxed it for up to about eight steps at one k-point, with the channel's inner planes held, and lined up the two sides by the potentials at their atoms. The insulator's edges are medians over 6 cells of the glass alone, which PET-MAD quenched and r²SCAN relaxed. They are from PBE0 with 1/ε∞ of exact exchange, in one snapshot of PET-MAD's zero-point and 300 K vibrations. The channel's edges are HSE06's at r²SCAN's lattice, with the valence edge raised as spin–orbit coupling raises r²SCAN's. The code is our DFT code, but for the channel's lattice and spin–orbit shift and the glass's ε∞, which are VASP's.", "check_against_measurements": {"summary": "This method failed its check, against internal photoemission from one group on 12 channels and photoemission from seven groups on silicon. Between channels, a change in the insulator's conduction edge over the channel's valence edge was 0.68 eV off (root mean square), where 0.5 was allowed and predicting no change gives 0.70. A change of insulator was 0.69 eV off for electrons, against 0.64, and 0.87 for holes, against 0.92. Without silica, both were about twice as far off as predicting no change. Against internal photoemission, the conduction edges of insulators other than silica lay 0.5 eV too low on silicon, on average, and 0.5 eV too high on germanium. Barriers for holes were 0.7 eV too high on average, and Al₂O₃'s and HfO₂'s on silicon 0.9 to 2.3 eV too high. Nine of the alloy channels weren't compared, SiGe among them. The channel's gap, which the barrier for electrons subtracts, is unchecked, as are the density, the permittivity and the bonds.", "properties": {}}, "caveats": ["The potential feels no long-range field, and it sets where the ions near the interface end up, and so the interface's dipole. Melting eight pairs again in r²SCAN moved their mean barriers by up to 0.7 eV, and the standard errors leave that out.", "A stack has a gap if r²SCAN gives it over 0.3 eV at its one k-point. The others are averaged in, and the mean is unsound if they are the majority.", "By our own rule, a cell is partly crystallised if its cations' strongest Bragg peak is over half a perfect crystal's. Glassy ones have 0.15 to 0.4 of it, and some lie between.", "The hybrid's gaps of these glasses can miss those of real films by about 2 eV either way. Silica's is 9.9 eV against a measured 8.9 (Afanas'ev and Stesmans, 2000)."], "this_stack": {"electron_barrier_ev": 1.777, "hole_barrier_ev": 2.663, "r2scan_gap_at_one_k_point_ev": 0.194}, "mean_of_all_stacks": {"electron_barrier_ev": 1.367, "hole_barrier_ev": 3.074, "percent_with_a_gap": 90.0}, "partly_crystallised": false, "strongest_bragg_peak_of_the_cations": 0.156, "mean_atom_of_the_channel_faces": {"bonds_to_insulator_anions": 2.125, "bonds_to_insulator_cations": 0.0, "bonds_along_the_face": 0.0, "share_with_under_four_bonds": 0.0}, "largest_force_left_ev_angstrom": 0.377, "quench_ps": 13.8, "structure_from_learned_potential": {"lattice_angstrom": [[11.106, 0.0, 0.0], [0.0, 11.106, 0.0], [0.0, 0.0, 35.495]], "sites_fractional": [["Si", 0.9847, 0.9753, 0.3928], ["Ge", 0.2551, 0.2699, 0.3905], ["Si", 0.9846, 0.472, 0.3891], ["Ge", 0.2691, 0.7591, 0.3853], ["Si", 0.4797, 0.9796, 0.3957], ["Ge", 0.7733, 0.2664, 0.3883], ["Si", 0.4819, 0.4664, 0.4134], ["Ge", 0.7655, 0.7663, 0.3902], ["Si", 0.1215, 0.3764, 0.3483], ["Ge", 0.3822, 0.126, 0.3552], ["Si", 0.1208, 0.8759, 0.3512], ["Ge", 0.4003, 0.6116, 0.3537], ["Si", 0.6126, 0.3853, 0.3571], ["Ge", 0.8886, 0.122, 0.3518], ["Si", 0.6209, 0.8813, 0.3532], ["Ge", 0.8791, 0.6197, 0.3525], ["Si", 0.0047, 0.2472, 0.3115], ["Ge", 0.2486, 0.0048, 0.3142], ["Si", 0.0024, 0.7472, 0.3131], ["Ge", 0.2525, 0.5074, 0.3132], ["Si", 0.5059, 0.252, 0.3151], ["Ge", 0.7479, 0.0041, 0.3138], ["Si", 0.5052, 0.7509, 0.3134], ["Ge", 0.7415, 0.4995, 0.3144], ["Si", 0.1223, 0.125, 0.2738], ["Ge", 0.3778, 0.375, 0.2738], ["Si", 0.1223, 0.625, 0.2738], ["Ge", 0.3778, 0.875, 0.2738], ["Si", 0.6223, 0.125, 0.2738], ["Ge", 0.8778, 0.375, 0.2738], ["Si", 0.6223, 0.625, 0.2738], ["Ge", 0.8778, 0.875, 0.2738], ["Si", 0.0027, 0.0, 0.2347], ["Ge", 0.2472, 0.25, 0.2347], ["Si", 0.0027, 0.5, 0.2347], ["Ge", 0.2472, 0.75, 0.2347], ["Si", 0.5027, 0.0, 0.2347], ["Ge", 0.7472, 0.25, 0.2347], ["Si", 0.5027, 0.5, 0.2347], ["Ge", 0.7472, 0.75, 0.2347], ["Si", 0.1223, 0.375, 0.1956], ["Ge", 0.3778, 0.125, 0.1956], ["Si", 0.1223, 0.875, 0.1956], ["Ge", 0.3778, 0.625, 0.1956], ["Si", 0.6223, 0.375, 0.1956], ["Ge", 0.8778, 0.125, 0.1956], ["Si", 0.6223, 0.875, 0.1956], ["Ge", 0.8778, 0.625, 0.1956], ["Si", 0.0027, 0.25, 0.1564], ["Ge", 0.2472, 0.0, 0.1564], ["Si", 0.0027, 0.75, 0.1564], ["Ge", 0.2472, 0.5, 0.1564], ["Si", 0.5027, 0.25, 0.1564], ["Ge", 0.7472, 0.0, 0.1564], ["Si", 0.5027, 0.75, 0.1564], ["Ge", 0.7472, 0.5, 0.1564], ["Si", 0.1223, 0.125, 0.1173], ["Ge", 0.3778, 0.375, 0.1173], ["Si", 0.1223, 0.625, 0.1173], ["Ge", 0.3778, 0.875, 0.1173], ["Si", 0.6223, 0.125, 0.1173], ["Ge", 0.8778, 0.375, 0.1173], ["Si", 0.6223, 0.625, 0.1173], ["Ge", 0.8778, 0.875, 0.1173], ["Si", 0.0044, 0.0027, 0.0768], ["Ge", 0.2473, 0.2515, 0.0761], ["Si", 0.0113, 0.4903, 0.0784], ["Ge", 0.254, 0.7485, 0.0794], ["Si", 0.5069, 0.001, 0.0782], ["Ge", 0.7588, 0.2402, 0.0768], ["Si", 0.5082, 0.4992, 0.0761], ["Ge", 0.7497, 0.7456, 0.0773], ["Si", 0.1171, 0.3661, 0.0337], ["Ge", 0.3927, 0.1352, 0.039], ["Si", 0.1377, 0.8805, 0.0413], ["Ge", 0.3922, 0.6401, 0.0385], ["Si", 0.637, 0.3706, 0.0384], ["Ge", 0.9023, 0.1358, 0.0323], ["Si", 0.629, 0.8784, 0.039], ["Ge", 0.8908, 0.6186, 0.0417], ["Si", 0.9942, 0.2732, 0.9729], ["Ge", 0.2747, 1.0, 1.0], ["Si", 0.0282, 0.7382, 0.0075], ["Ge", 0.2418, 0.5302, 0.0039], ["Si", 0.5457, 0.2292, 0.9983], ["Ge", 0.7496, 0.008, 0.9969], ["Si", 0.4894, 0.7884, 0.9972], ["Ge", 0.7836, 0.478, 1.0], ["O", 0.2716, 0.9764, 0.7029], ["O", 0.6962, 0.6624, 0.8908], ["O", 0.7331, 0.2011, 0.5101], ["O", 0.6671, 0.4232, 0.5878], ["Ca", 0.5892, 0.7196, 0.647], ["Ca", 0.0625, 0.5871, 0.709], ["O", 0.5905, 0.1308, 0.8963], ["O", 0.1445, 0.493, 0.5063], ["O", 0.3355, 0.2063, 0.5189], ["O", 0.3855, 0.9387, 0.563], ["O", 0.6228, 0.2159, 0.6314], ["Ca", 0.1712, 0.3118, 0.5398], ["O", 0.0765, 0.8518, 0.8028], ["Ca", 0.9144, 0.1387, 0.4707], ["O", 0.0961, 0.2774, 0.6769], ["O", 0.5754, 0.3991, 0.4409], ["Ca", 0.8199, 0.1564, 0.6401], ["O", 0.9173, 0.3214, 0.6152], ["O", 0.499, 0.2938, 0.959], ["Ca", 0.9416, 0.3491, 0.8124], ["Ca", 0.16, 0.9605, 0.755], ["O", 0.126, 0.6412, 0.9895], ["O", 0.2289, 0.7474, 0.8668], ["O", 0.4005, 0.9012, 0.9831], ["O", 0.5205, 0.1821, 0.8002], ["O", 0.0417, 0.0162, 0.4325], ["Ca", 0.8333, 0.1071, 0.8983], ["O", 0.5538, 0.7429, 0.9594], ["Ca", 0.1445, 0.8697, 0.6689], ["Ca", 0.2933, 0.261, 0.6515], ["Ca", 0.9216, 0.7633, 0.7736], ["Ca", 0.2024, 0.8501, 0.55], ["O", 0.9949, 0.509, 0.6572], ["Ge", 0.5984, 0.3713, 0.6311], ["Ge", 0.3101, 0.6402, 0.7048], ["Ca", 0.6196, 0.3515, 0.8183], ["Ge", 0.7622, 0.6041, 0.8504], ["Ge", 0.0967, 0.5981, 0.5411], ["Ca", 0.9733, 0.153, 0.7163], ["Ge", 0.8798, 0.888, 0.6966], ["Ca", 0.2826, 0.7729, 0.8061], ["Ca", 0.1397, 0.186, 0.8997], ["Ge", 0.5965, 0.566, 0.5651], ["O", 0.9692, 0.5435, 0.5653], ["O", 0.4824, 0.8955, 0.6357], ["O", 0.1042, 0.1537, 0.7665], ["O", 0.3378, 0.9556, 0.7874], ["O", 0.8777, 0.3644, 0.9759], ["O", 0.7542, 0.6544, 0.7512], ["Ca", 0.4191, 0.0626, 0.8423], ["O", 0.6719, 0.466, 0.6643], ["O", 0.9949, 0.2712, 0.5109], ["O", 0.8242, 0.1116, 0.5771], ["Ca", 0.4079, 0.8626, 0.7313], ["Ca", 0.5955, 0.2165, 0.4645], ["Ge", 0.759, 0.0641, 0.5359], ["Ca", 0.2874, 0.2979, 0.9607], ["Ca", 0.6985, 0.1333, 0.7558], ["Ca", 0.9543, 0.4397, 0.4764], ["O", 0.5196, 0.0274, 0.4372], ["O", 0.2079, 0.9082, 0.6122], ["O", 0.7162, 0.6738, 0.5851], ["Ca", 0.8079, 0.7421, 0.9377], ["Ca", 0.3068, 0.5611, 0.6155], ["Ca", 0.8446, 0.3166, 0.5536], ["O", 0.0519, 0.5233, 0.4254], ["Ca", 0.0495, 0.0444, 0.8302], ["O", 0.0031, 0.4381, 0.75], ["O", 0.0897, 0.3404, 0.9443], ["O", 0.9816, 0.6417, 0.9094], ["O", 0.3744, 0.113, 0.6184], ["Ge", 0.5058, 0.2599, 0.9065], ["Ca", 0.8456, 0.6821, 0.535], ["Ca", 0.6286, 0.5869, 0.4743], ["O", 0.041, 0.7317, 0.5184], ["O", 0.7061, 0.7359, 0.4343], ["O", 0.2208, 0.6727, 0.6653], ["O", 0.7443, 0.5456, 0.957], ["O", 0.6357, 0.5668, 0.8215], ["O", 0.4622, 0.6665, 0.6948], ["Ca", 0.6671, 0.902, 0.4715], ["O", 0.237, 0.9024, 0.4893], ["Ca", 0.834, 0.5294, 0.6197], ["Ca", 0.1695, 0.3315, 0.7379], ["O", 0.4252, 0.9075, 0.8862], ["Ge", 0.2701, 0.8849, 0.8904], ["Ca", 0.7948, 0.4069, 0.7305], ["O", 0.3771, 0.8756, 0.4044], ["Ca", 0.5495, 0.9578, 0.9324], ["O", 0.8401, 0.9466, 0.7429], ["O", 0.8325, 0.4628, 0.8556], ["O", 0.5556, 0.0055, 0.7273], ["Ca", 0.5455, 0.8205, 0.5593], ["Ca", 0.2682, 0.0931, 0.4724], ["Ca", 0.5125, 0.0888, 0.6706], ["O", 0.9935, 0.7828, 0.7093], ["O", 0.5635, 0.3897, 0.887], ["O", 0.2163, 0.7159, 0.4305], ["O", 0.2223, 0.6498, 0.565], ["O", 0.6151, 0.0001, 0.5364], ["O", 0.3032, 0.505, 0.9581], ["O", 0.5882, 0.4636, 0.7559], ["O", 0.2792, 0.4873, 0.7136], ["O", 0.9579, 0.1561, 0.9477], ["O", 0.1748, 0.3787, 0.6083], ["Ca", 0.0118, 0.7785, 0.8623], ["Ca", 0.466, 0.1318, 0.5597], ["O", 0.9523, 0.8103, 0.9769], ["O", 0.4054, 0.2432, 0.7035], ["Ca", 0.402, 0.1231, 0.7537], ["O", 0.5218, 0.7318, 0.7715], ["O", 0.2123, 0.0913, 0.964], ["O", 0.8864, 0.3749, 0.4065], ["O", 0.4429, 0.4023, 0.6351], ["Ca", 0.4815, 0.4313, 0.704], ["O", 0.7798, 0.2913, 0.7844], ["Ge", 0.0473, 0.3718, 0.639], ["Ge", 0.3564, 0.9562, 0.6122], ["O", 0.7932, 0.2162, 0.7037], ["O", 0.1957, 0.238, 0.4343], ["O", 0.4875, 0.6386, 0.5965], ["O", 0.9557, 0.9586, 0.8853], ["O", 0.4406, 0.5841, 0.438], ["O", 0.8845, 0.8729, 0.4049], ["O", 0.7487, 0.8259, 0.6772], ["O", 0.5549, 0.7671, 0.499], ["Ca", 0.9067, 0.4637, 0.9149], ["O", 0.8022, 0.5333, 0.4992], ["O", 0.8562, 0.7071, 0.8286], ["O", 0.6233, 0.1135, 0.9844], ["O", 0.7555, 0.1822, 0.4297], ["O", 0.2151, 0.0184, 0.868], ["O", 0.2492, 0.7248, 0.7424], ["Ca", 0.1741, 0.6477, 0.9257], ["Ca", 0.5659, 0.5591, 0.926], ["Ca", 0.3856, 0.7842, 0.4653], ["Ge", 0.6192, 0.608, 0.7734], ["Ca", 0.0352, 0.9623, 0.9453], ["O", 0.1991, 0.8506, 0.9329], ["O", 0.9549, 0.0008, 0.6714], ["O", 0.3548, 0.3934, 0.4066], ["O", 0.9875, 0.2149, 0.8597], ["Ca", 0.2372, 0.5144, 0.4486], ["O", 0.7572, 0.953, 0.9495], ["Ca", 0.6648, 0.8385, 0.7366], ["O", 0.8396, 0.9707, 0.5032], ["O", 0.3502, 0.2373, 0.9003], ["Ca", 0.0745, 0.8266, 0.4627]]}, "structure_after_r2scan": {"lattice_angstrom": [[11.106, 0.0, 0.0], [0.0, 11.106, 0.0], [0.0, 0.0, 35.495]], "sites_fractional": [["Si", 0.9784, 0.981, 0.3942], ["Ge", 0.2535, 0.272, 0.3917], ["Si", 0.9829, 0.4734, 0.3886], ["Ge", 0.261, 0.7619, 0.3898], ["Si", 0.4774, 0.9748, 0.395], ["Ge", 0.7685, 0.2693, 0.3896], ["Si", 0.4826, 0.4501, 0.4093], ["Ge", 0.7696, 0.761, 0.393], ["Si", 0.1152, 0.368, 0.3493], ["Ge", 0.38, 0.1255, 0.3567], ["Si", 0.1171, 0.8783, 0.3527], ["Ge", 0.3729, 0.6276, 0.3495], ["Si", 0.6125, 0.3853, 0.3559], ["Ge", 0.8799, 0.1224, 0.3521], ["Si", 0.622, 0.8745, 0.3556], ["Ge", 0.8802, 0.6222, 0.3527], ["Si", 1.0, 0.2436, 0.3113], ["Ge", 0.2485, 0.0038, 0.3148], ["Si", 0.0025, 0.7485, 0.3134], ["Ge", 0.2443, 0.4966, 0.3128], ["Si", 0.503, 0.2507, 0.3153], ["Ge", 0.7443, 0.9989, 0.314], ["Si", 0.5077, 0.7503, 0.3139], ["Ge", 0.7434, 0.5011, 0.3143], ["Si", 0.1223, 0.125, 0.2738], ["Ge", 0.3778, 0.375, 0.2738], ["Si", 0.1223, 0.625, 0.2738], ["Ge", 0.3778, 0.875, 0.2738], ["Si", 0.6223, 0.125, 0.2738], ["Ge", 0.8778, 0.375, 0.2738], ["Si", 0.6223, 0.625, 0.2738], ["Ge", 0.8778, 0.875, 0.2738], ["Si", 0.0027, 0.0, 0.2347], ["Ge", 0.2472, 0.25, 0.2347], ["Si", 0.0027, 0.5, 0.2347], ["Ge", 0.2472, 0.75, 0.2347], ["Si", 0.5027, 0.0, 0.2347], ["Ge", 0.7472, 0.25, 0.2347], ["Si", 0.5027, 0.5, 0.2347], ["Ge", 0.7472, 0.75, 0.2347], ["Si", 0.1223, 0.375, 0.1956], ["Ge", 0.3778, 0.125, 0.1956], ["Si", 0.1223, 0.875, 0.1956], ["Ge", 0.3778, 0.625, 0.1956], ["Si", 0.6223, 0.375, 0.1956], ["Ge", 0.8778, 0.125, 0.1956], ["Si", 0.6223, 0.875, 0.1956], ["Ge", 0.8778, 0.625, 0.1956], ["Si", 0.0027, 0.25, 0.1564], ["Ge", 0.2472, 0.0, 0.1564], ["Si", 0.0027, 0.75, 0.1564], ["Ge", 0.2472, 0.5, 0.1564], ["Si", 0.5027, 0.25, 0.1564], ["Ge", 0.7472, 0.0, 0.1564], ["Si", 0.5027, 0.75, 0.1564], ["Ge", 0.7472, 0.5, 0.1564], ["Si", 0.1223, 0.125, 0.1173], ["Ge", 0.3778, 0.375, 0.1173], ["Si", 0.1223, 0.625, 0.1173], ["Ge", 0.3778, 0.875, 0.1173], ["Si", 0.6223, 0.125, 0.1173], ["Ge", 0.8778, 0.375, 0.1173], ["Si", 0.6223, 0.625, 0.1173], ["Ge", 0.8778, 0.875, 0.1173], ["Si", 0.0017, 0.0036, 0.0766], ["Ge", 0.2439, 0.2544, 0.0775], ["Si", 0.0083, 0.4929, 0.079], ["Ge", 0.2507, 0.7489, 0.0798], ["Si", 0.5049, 0.9996, 0.0788], ["Ge", 0.7558, 0.2414, 0.0764], ["Si", 0.5038, 0.5011, 0.0768], ["Ge", 0.7476, 0.7449, 0.0776], ["Si", 0.1094, 0.3647, 0.0356], ["Ge", 0.3831, 0.1306, 0.0408], ["Si", 0.1269, 0.8732, 0.0417], ["Ge", 0.3811, 0.6337, 0.0384], ["Si", 0.6262, 0.3701, 0.0391], ["Ge", 0.8905, 0.1269, 0.0309], ["Si", 0.6191, 0.8704, 0.0394], ["Ge", 0.8828, 0.615, 0.0411], ["Si", 0.9677, 0.252, 0.9749], ["Ge", 0.2636, 0.9928, 0.003], ["Si", 0.0177, 0.7335, 0.0057], ["Ge", 0.2287, 0.5233, 0.0046], ["Si", 0.532, 0.2254, 0.0005], ["Ge", 0.7321, 0.9991, 0.9972], ["Si", 0.4758, 0.7818, 0.9988], ["Ge", 0.7727, 0.4716, 0.0002], ["O", 0.1899, 0.9791, 0.7022], ["O", 0.6796, 0.642, 0.8904], ["O", 0.7212, 0.1925, 0.5133], ["O", 0.6228, 0.4211, 0.5845], ["Ca", 0.5392, 0.6837, 0.6499], ["Ca", 0.9978, 0.5722, 0.7085], ["O", 0.5584, 0.1154, 0.899], ["O", 0.1257, 0.4919, 0.5069], ["O", 0.2813, 0.1982, 0.5303], ["O", 0.3639, 0.9175, 0.5701], ["O", 0.5873, 0.2197, 0.6267], ["Ca", 0.1352, 0.3187, 0.5471], ["O", 0.0015, 0.8563, 0.802], ["Ca", 0.8818, 0.1267, 0.4734], ["O", 0.033, 0.2571, 0.6749], ["O", 0.5378, 0.3756, 0.444], ["Ca", 0.781, 0.1477, 0.6359], ["O", 0.8765, 0.3139, 0.6087], ["O", 0.4745, 0.2809, 0.9613], ["Ca", 0.9037, 0.3118, 0.8097], ["Ca", 0.1151, 0.9475, 0.7596], ["O", 0.1139, 0.6335, 0.989], ["O", 0.2009, 0.7367, 0.8614], ["O", 0.3904, 0.8983, 0.9854], ["O", 0.4833, 0.1663, 0.8026], ["O", 0.0302, 0.0294, 0.4341], ["Ca", 0.8022, 0.0799, 0.9025], ["O", 0.5288, 0.7329, 0.9596], ["Ca", 0.0725, 0.8673, 0.6668], ["Ca", 0.2438, 0.2315, 0.6533], ["Ca", 0.8587, 0.7615, 0.7728], ["Ca", 0.1707, 0.852, 0.553], ["O", 0.9442, 0.4965, 0.6551], ["Ge", 0.5525, 0.3724, 0.6283], ["Ge", 0.2539, 0.632, 0.7112], ["Ca", 0.5889, 0.3307, 0.8213], ["Ge", 0.7331, 0.5753, 0.8494], ["Ge", 0.0675, 0.5962, 0.5402], ["Ca", 0.8996, 0.1336, 0.7196], ["Ge", 0.812, 0.872, 0.6958], ["Ca", 0.3051, 0.7729, 0.8054], ["Ca", 0.1064, 0.1875, 0.9004], ["Ge", 0.5497, 0.5552, 0.5604], ["O", 0.9373, 0.5346, 0.5619], ["O", 0.4152, 0.8587, 0.6482], ["O", 0.0349, 0.1481, 0.7694], ["O", 0.2802, 0.9694, 0.7961], ["O", 0.8523, 0.3472, 0.9762], ["O", 0.6997, 0.6416, 0.7502], ["Ca", 0.375, 0.0679, 0.847], ["O", 0.6256, 0.4719, 0.6603], ["O", 0.9904, 0.2561, 0.506], ["O", 0.7737, 0.0522, 0.5816], ["Ca", 0.3455, 0.8686, 0.709], ["Ca", 0.5784, 0.1972, 0.467], ["Ge", 0.7228, 0.0493, 0.5367], ["Ca", 0.2634, 0.2825, 0.9633], ["Ca", 0.641, 0.1064, 0.7602], ["Ca", 0.9476, 0.4277, 0.4727], ["O", 0.5239, 0.0138, 0.4365], ["O", 0.1665, 0.9127, 0.6139], ["O", 0.678, 0.662, 0.5757], ["Ca", 0.8076, 0.7443, 0.9306], ["Ca", 0.2637, 0.5585, 0.6193], ["Ca", 0.8066, 0.3466, 0.5456], ["O", 0.0512, 0.5247, 0.425], ["Ca", 0.0099, 0.0243, 0.8347], ["O", 0.939, 0.4131, 0.7459], ["O", 0.0668, 0.3238, 0.948], ["O", 0.9655, 0.618, 0.9068], ["O", 0.3572, 0.0927, 0.6252], ["Ge", 0.4794, 0.2476, 0.9092], ["Ca", 0.8155, 0.6695, 0.5288], ["Ca", 0.6078, 0.5745, 0.4717], ["O", 0.0124, 0.7264, 0.5161], ["O", 0.725, 0.719, 0.4384], ["O", 0.1664, 0.669, 0.6713], ["O", 0.7331, 0.5415, 0.9578], ["O", 0.5999, 0.544, 0.8225], ["O", 0.4067, 0.6404, 0.6971], ["Ca", 0.6546, 0.8861, 0.4689], ["O", 0.203, 0.9181, 0.4927], ["Ca", 0.79, 0.5254, 0.6163], ["Ca", 0.1055, 0.3123, 0.7356], ["O", 0.3966, 0.8937, 0.8809], ["Ge", 0.2434, 0.8645, 0.8887], ["Ca", 0.7358, 0.3836, 0.7307], ["O", 0.3708, 0.876, 0.4051], ["Ca", 0.52, 0.9325, 0.9298], ["O", 0.7676, 0.9309, 0.7415], ["O", 0.7961, 0.431, 0.855], ["O", 0.4924, 0.9936, 0.7283], ["Ca", 0.5307, 0.8144, 0.5577], ["Ca", 0.183, 0.1227, 0.4817], ["Ca", 0.5049, 0.1152, 0.6762], ["O", 0.928, 0.7686, 0.7081], ["O", 0.5382, 0.3764, 0.8897], ["O", 0.2209, 0.7163, 0.4359], ["O", 0.1792, 0.6507, 0.5695], ["O", 0.5717, 0.0036, 0.5292], ["O", 0.2857, 0.4894, 0.959], ["O", 0.5408, 0.444, 0.7566], ["O", 0.2159, 0.4817, 0.7212], ["O", 0.9399, 0.1364, 0.947], ["O", 0.1366, 0.3707, 0.6125], ["Ca", 0.9859, 0.7501, 0.8568], ["Ca", 0.4258, 0.119, 0.564], ["O", 0.9452, 0.8049, 0.9741], ["O", 0.3571, 0.2339, 0.7055], ["Ca", 0.3544, 0.1132, 0.7574], ["O", 0.475, 0.7093, 0.7766], ["O", 0.1985, 0.0776, 0.9665], ["O", 0.881, 0.3796, 0.4065], ["O", 0.3968, 0.3921, 0.6368], ["Ca", 0.4224, 0.4233, 0.7058], ["O", 0.7369, 0.2628, 0.7832], ["Ge", 0.9987, 0.3595, 0.6376], ["Ge", 0.3209, 0.9394, 0.6182], ["O", 0.7114, 0.19, 0.7021], ["O", 0.2094, 0.2715, 0.4388], ["O", 0.4503, 0.6242, 0.5951], ["O", 0.9121, 0.9162, 0.8889], ["O", 0.4614, 0.5851, 0.4244], ["O", 0.8842, 0.8745, 0.4079], ["O", 0.6837, 0.8059, 0.6765], ["O", 0.5356, 0.7572, 0.4969], ["Ca", 0.8766, 0.446, 0.914], ["O", 0.7794, 0.4976, 0.4992], ["O", 0.8305, 0.669, 0.8259], ["O", 0.6204, 0.1185, 0.9876], ["O", 0.742, 0.1923, 0.4316], ["O", 0.1678, 0.0029, 0.8778], ["O", 0.2208, 0.738, 0.7463], ["Ca", 0.1556, 0.6242, 0.9241], ["Ca", 0.5509, 0.5487, 0.9285], ["Ca", 0.3656, 0.8252, 0.4701], ["Ge", 0.5745, 0.587, 0.775], ["Ca", 0.0378, 0.948, 0.9406], ["O", 0.1952, 0.8205, 0.9332], ["O", 0.8867, 0.9875, 0.6716], ["O", 0.3473, 0.4075, 0.3963], ["O", 0.9473, 0.1936, 0.8631], ["Ca", 0.2345, 0.5025, 0.4495], ["O", 0.7252, 0.9425, 0.9502], ["Ca", 0.5925, 0.8171, 0.7355], ["O", 0.8072, 0.9582, 0.504], ["O", 0.3236, 0.226, 0.901], ["Ca", 0.058, 0.8233, 0.4624]]}, "definitions": "The barrier for holes is the channel's valence edge less the insulator's, and that for electrons is the insulator's conduction edge less the channel's. By our own rule, the glass's valence edge passes over one filled level for every 20 anions, which in oxides usually puts it 0.2 to 0.7 eV under the highest, and with nitrogen can put it further. Its conduction edge passes over up to as many empty levels that are spread over fewer than ten atoms.", "run_times": ["r²SCAN and HSE06 on the channel's crystal in our DFT code (8 atoms): 40 s on 16 vCPUs (AMD EPYC).", "melt, quench and vibrations of the glass with PET-MAD, 6 runs (110 atoms): 808 to 2,620 s each on 4 vCPUs (AMD EPYC, Intel Xeon).", "r²SCAN relaxation of the glass in our DFT code, 6 runs (110 atoms): 103 to 399 s each on 16 vCPUs (AMD EPYC).", "levels of the glass in our DFT code, once with HSE06 and twice with dielectric-dependent PBE0, 6 runs (110 atoms): 391 to 839 s each on 16 vCPUs (AMD EPYC, Intel Xeon).", "melt and quench of the insulator on the channel with PET-MAD, 10 runs (236 atoms): 780 to 1,781 s each on 16 vCPUs (AMD EPYC, Intel Xeon).", "r²SCAN relaxation of the stack in our DFT code, 10 runs (236 atoms): 218 to 435 s each on 16 vCPUs (AMD EPYC, Intel Xeon)."]}